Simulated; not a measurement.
{"series": "the passivants of one O vacancy (at O196, a vacancy of O) in a stack of amorphous Al₂O₃ on amorphous SiO₂, by the passivant", "what_changes": "the passivant", "about": "These values are gathered from the members' own records, and the series may have further members that aren't given here. A pair of members is compared in the methods that have both. The methods disagree on it if two put it in opposite orders, each by more than any stated margin, and it's otherwise too close to tell if one is within that margin. Signs are counted likewise. A percentage is null where the mean size is within the margin. Agreement between methods doesn't show that they're right.", "quantities": [{"quantity": "the binding energy against the free atoms or radicals, in eV, with the Fermi level at mid-gap in amorphous Al₂O₃", "methods_and_checks": ["Plane-wave PAW DFT, with waves that fade out about a cutoff of 510 eV and end at 561, the one k-point (¼, ¼, ¼) and 0.01 eV of Gaussian smearing. The meta-GGA r²SCAN and the screened hybrid HSE06 each relaxed all the atoms, at a fixed lattice. The learned potential PET-MAD proposed the forms. Each defect is in its lowest held charge, and a group such as OH is whole unless a note says otherwise. A layer's band edges are calculated apart, in the same functional on a k-mesh, and lined up by the potential at its inner atoms. They are the bulk material's, and lack a thin layer's confinement, though a monolayer's are those of the lone sheet. A crystal's have r²SCAN's shift from spin–orbit coupling, which nothing else has, and a glass's lie in the tails of its bands. Against 10 measured activation energies of H₂'s reaction with dangling bonds and of the H's loss, with zero-point terms, HSE06 was 0.35 eV off on average (16% of their size). That missed our marks, but beat predicting no change between like cases. The others' mean misses were: HISS 0.36 eV (17%), r²SCAN 0.39 eV (18%). At the Si and Ge of a channel, its barriers counted from H₂ in the gas were on average 0.33 eV too low (21%), and its energies to free an H atom 0.48 eV too high (18%). Some of the measured barriers count from H₂ dissolved in the oxide, which could move that first error by 0.1 eV (6%) either way. Those are all in Si, SiGe, SiC or SiO₂, and no other material's, passivant's or step's energy was checked. r²SCAN's anharmonic X–H stretches were on average 2.6% from 12 measured ones, some of them on free surfaces. That failed our check, as it did no better between like cases than predicting no change. Against 10 measured levels of dangling bonds at Si and SiC under SiO₂, HSE06 was 0.58 eV off on average (28% of the gap). That failed our check, as it did no better between like cases than predicting no change. On Si its +1/0 levels were on average 0.31 eV too low (28%), and its 0/−1 levels 0.13 eV too high (12%). On SiC those of a C adatom over a second-layer C, which may not be the measured centre, were 2.01 eV too high (62%). Against 46 measured levels of main-group defects in bulk crystals, placed in the middle of such stacks' channels, HSE06 gave a value for 43, and was 0.13 eV off on average (7% of the gap). That missed our marks, but beat predicting no change between like cases. Against 24 measured levels of transition metals placed likewise, HSE06 was 0.18 eV off on average (13% of the gap). That passed our check. Against 9 measured levels in insulators, which are less surely assigned, HSE06 gave a value for 7, and was 0.54 eV off on average (8% of the insulator's calculated gap), mostly too low. That missed our marks, but beat predicting no change between like cases. Against 36 measured valence offsets at insulators, HSE06 was 0.73 eV off on average (36% of their size), mostly too low. That missed our marks, but beat predicting no change between like cases. HSE06's isotropic hyperfine couplings were a median of 22% from 9 measured ones. That missed our marks, but beat predicting no change between like cases."], "members": [{"member": "2 H", "note": "At mid-gap HSE06 has the charge 0 when bare, and +2 with the passivant. In HSE06's charge +4 the passivant has left the vacancy's neighbours, and bonds only to O171 and O206. That charge's energies and levels are those of the open vacancy with the passivant beside it. In HSE06's charge +1 the added atoms are a molecule, H₂, with no bond to the stack. So they don't passivate it, and their binding energy is that molecule's own bond, less the cost of its place there. With the passivant: In r²SCAN charge +1 lies 0.52 eV lower, by its relaxation alone, once the defect has moved to a site nearby, which isn't counted here. With the passivant: In HSE06 these atoms have left their sites in the clean stack, by up to 1.7 Å: in charge +4, Al6; in charge +2, O218. The energies and levels of such a charge include that rearrangement. With the passivant: In charge −2 the atoms ended in different forms in HSE06 and r²SCAN, so part of their difference is one of structure. With the passivant: In HSE06's charge +4 and −1 the stack has rebonded well beyond the defect, and an atom over 5 Å away has moved by over 1 Å. Its energy and levels include that rearrangement. With the passivant: In HSE06 the far atoms' potential fits the model of charge +4 poorly, so its correction is less sure.", "HSE06": 5.09, "HISS": 5.41, "r²SCAN": 5.16}, {"member": "F", "note": "At mid-gap HSE06 has the charge 0 when bare, and +1 with the passivant. Bare: In HSE06's charge +2 the form given has rebonded, so that the defect left the site at which it was made, or spread into the glass. A level to a charge that stayed includes that rearrangement, which needn't be undone when the carrier returns. Bare: In HSE06 the far atoms' potential fits the model of charge +2 poorly, so its correction is less sure. With the passivant: In HSE06 these atoms have left their sites in the clean stack, by up to 3.2 Å: in charge +1 and 0, O58; in charge −1, F236. The energies and levels of such a charge include that rearrangement. With the passivant: In HSE06's charge 0 the defect's rebonding has left Al33 short of a bond, about 6 Å away and 4.8 Å into the amorphous Al₂O₃ from interface 1, amorphous Al₂O₃ under amorphous SiO₂. In charge 0 an unpaired electron is centred there. A carrier on such an atom counts as staying at the defect, but the place given and the model of the images don't follow it there. With the passivant: In charge −1 the F has bonded to Al50, 3.2 Å from the vacant site, and the vacancy has the bare neutral's Al39–Si149 bond. That charge's energies and levels are those of the neutral vacancy with a fluoride beside it.", "HSE06": 5.94, "HISS": 6.28, "r²SCAN": 5.85}, {"member": "H", "note": "At mid-gap HSE06 has the charge 0 when bare, and +1 with the passivant. In HSE06's charge +3 the passivant has left the vacancy's neighbours, and bonds only to O171. That charge's energies and levels are those of the open vacancy with the passivant beside it. In HSE06's charge 0 the passivated vacancy has moved or spread, by the test that the bare one has. Such a charge's energies and levels include that rearrangement. Bare: In HSE06's charge −1 and −2 every held start rebonded, so that the defect left the site at which it was made, or spread into the glass. A level to a charge that stayed includes that rearrangement, which needn't be undone when the carrier returns. Bare: In HSE06 these atoms have left their sites in the clean stack, by up to 1.6 Å: in charge +2, Al6. The energies and levels of such a charge include that rearrangement. Bare: In HSE06's charge +2 the stack has rebonded well beyond the defect, and an atom over 5 Å away has moved by over 1 Å. Its energy and levels include that rearrangement. With the passivant: In HSE06 these atoms have left their sites in the clean stack, by up to 2.6 Å: in charge +3, Al6; in charge 0, Al6 and O206; in charge −1, O206. The energies and levels of such a charge include that rearrangement. With the passivant: In HSE06's charge +3 and 0 the stack has rebonded well beyond the defect, and an atom over 5 Å away has moved by over 1 Å. Its energy and levels include that rearrangement. With the passivant: In HSE06 the far atoms' potential fits the model of charge +3 poorly, so its correction is less sure.", "HSE06": 3.26, "HISS": 3.5, "r²SCAN": 2.98}], "agreement": {"margin": 0.05, "all methods": {"on_each_member's_sign": {"agree": 3, "disagree": 0}, "on_each_pair's_order": {"agree": 3, "disagree": 0}}, "HISS against HSE06": {"on_each_member's_sign": {"agree": 3, "disagree": 0}, "on_each_pair's_order": {"agree": 3, "disagree": 0}, "mean_difference": 0.3, "mean_absolute_difference_as_percent_of_the_mean_size": 6.3, "mean_absolute_difference_in_changes_between_members_as_percent_of_their_mean_size": 3.7}, "r²SCAN against HSE06": {"on_each_member's_sign": {"agree": 3, "disagree": 0}, "on_each_pair's_order": {"agree": 3, "disagree": 0}, "mean_difference": -0.1, "mean_absolute_difference_as_percent_of_the_mean_size": 3.1, "mean_absolute_difference_in_changes_between_members_as_percent_of_their_mean_size": 13.1}}}, {"quantity": "the energy that passivation takes up, in eV, with atoms exchanged with their elements and the Fermi level at mid-gap in amorphous Al₂O₃", "methods_and_checks": ["Plane-wave PAW DFT, with waves that fade out about a cutoff of 510 eV and end at 561, the one k-point (¼, ¼, ¼) and 0.01 eV of Gaussian smearing. The meta-GGA r²SCAN and the screened hybrid HSE06 each relaxed all the atoms, at a fixed lattice. The learned potential PET-MAD proposed the forms. Each defect is in its lowest held charge, and a group such as OH is whole unless a note says otherwise. A layer's band edges are calculated apart, in the same functional on a k-mesh, and lined up by the potential at its inner atoms. They are the bulk material's, and lack a thin layer's confinement, though a monolayer's are those of the lone sheet. A crystal's have r²SCAN's shift from spin–orbit coupling, which nothing else has, and a glass's lie in the tails of its bands. Against 10 measured activation energies of H₂'s reaction with dangling bonds and of the H's loss, with zero-point terms, HSE06 was 0.35 eV off on average (16% of their size). That missed our marks, but beat predicting no change between like cases. The others' mean misses were: HISS 0.36 eV (17%), r²SCAN 0.39 eV (18%). At the Si and Ge of a channel, its barriers counted from H₂ in the gas were on average 0.33 eV too low (21%), and its energies to free an H atom 0.48 eV too high (18%). Some of the measured barriers count from H₂ dissolved in the oxide, which could move that first error by 0.1 eV (6%) either way. Those are all in Si, SiGe, SiC or SiO₂, and no other material's, passivant's or step's energy was checked. r²SCAN's anharmonic X–H stretches were on average 2.6% from 12 measured ones, some of them on free surfaces. That failed our check, as it did no better between like cases than predicting no change. Against 10 measured levels of dangling bonds at Si and SiC under SiO₂, HSE06 was 0.58 eV off on average (28% of the gap). That failed our check, as it did no better between like cases than predicting no change. On Si its +1/0 levels were on average 0.31 eV too low (28%), and its 0/−1 levels 0.13 eV too high (12%). On SiC those of a C adatom over a second-layer C, which may not be the measured centre, were 2.01 eV too high (62%). Against 46 measured levels of main-group defects in bulk crystals, placed in the middle of such stacks' channels, HSE06 gave a value for 43, and was 0.13 eV off on average (7% of the gap). That missed our marks, but beat predicting no change between like cases. Against 24 measured levels of transition metals placed likewise, HSE06 was 0.18 eV off on average (13% of the gap). That passed our check. Against 9 measured levels in insulators, which are less surely assigned, HSE06 gave a value for 7, and was 0.54 eV off on average (8% of the insulator's calculated gap), mostly too low. That missed our marks, but beat predicting no change between like cases. Against 36 measured valence offsets at insulators, HSE06 was 0.73 eV off on average (36% of their size), mostly too low. That missed our marks, but beat predicting no change between like cases. HSE06's isotropic hyperfine couplings were a median of 22% from 9 measured ones. That missed our marks, but beat predicting no change between like cases."], "members": [{"member": "2 H", "note": "At mid-gap HSE06 has the charge 0 when bare, and +2 with the passivant. In HSE06's charge +4 the passivant has left the vacancy's neighbours, and bonds only to O171 and O206. That charge's energies and levels are those of the open vacancy with the passivant beside it. In HSE06's charge +1 the added atoms are a molecule, H₂, with no bond to the stack. So they don't passivate it, and their binding energy is that molecule's own bond, less the cost of its place there. With the passivant: In r²SCAN charge +1 lies 0.52 eV lower, by its relaxation alone, once the defect has moved to a site nearby, which isn't counted here. With the passivant: In HSE06 these atoms have left their sites in the clean stack, by up to 1.7 Å: in charge +4, Al6; in charge +2, O218. The energies and levels of such a charge include that rearrangement. With the passivant: In charge −2 the atoms ended in different forms in HSE06 and r²SCAN, so part of their difference is one of structure. With the passivant: In HSE06's charge +4 and −1 the stack has rebonded well beyond the defect, and an atom over 5 Å away has moved by over 1 Å. Its energy and levels include that rearrangement. With the passivant: In HSE06 the far atoms' potential fits the model of charge +4 poorly, so its correction is less sure."}, {"member": "F", "note": "At mid-gap HSE06 has the charge 0 when bare, and +1 with the passivant. Bare: In HSE06's charge +2 the form given has rebonded, so that the defect left the site at which it was made, or spread into the glass. A level to a charge that stayed includes that rearrangement, which needn't be undone when the carrier returns. Bare: In HSE06 the far atoms' potential fits the model of charge +2 poorly, so its correction is less sure. With the passivant: In HSE06 these atoms have left their sites in the clean stack, by up to 3.2 Å: in charge +1 and 0, O58; in charge −1, F236. The energies and levels of such a charge include that rearrangement. With the passivant: In HSE06's charge 0 the defect's rebonding has left Al33 short of a bond, about 6 Å away and 4.8 Å into the amorphous Al₂O₃ from interface 1, amorphous Al₂O₃ under amorphous SiO₂. In charge 0 an unpaired electron is centred there. A carrier on such an atom counts as staying at the defect, but the place given and the model of the images don't follow it there. With the passivant: In charge −1 the F has bonded to Al50, 3.2 Å from the vacant site, and the vacancy has the bare neutral's Al39–Si149 bond. That charge's energies and levels are those of the neutral vacancy with a fluoride beside it.", "HSE06": -5.16, "HISS": -5.63, "r²SCAN": -5.0}, {"member": "H", "note": "At mid-gap HSE06 has the charge 0 when bare, and +1 with the passivant. In HSE06's charge +3 the passivant has left the vacancy's neighbours, and bonds only to O171. That charge's energies and levels are those of the open vacancy with the passivant beside it. In HSE06's charge 0 the passivated vacancy has moved or spread, by the test that the bare one has. Such a charge's energies and levels include that rearrangement. Bare: In HSE06's charge −1 and −2 every held start rebonded, so that the defect left the site at which it was made, or spread into the glass. A level to a charge that stayed includes that rearrangement, which needn't be undone when the carrier returns. Bare: In HSE06 these atoms have left their sites in the clean stack, by up to 1.6 Å: in charge +2, Al6. The energies and levels of such a charge include that rearrangement. Bare: In HSE06's charge +2 the stack has rebonded well beyond the defect, and an atom over 5 Å away has moved by over 1 Å. Its energy and levels include that rearrangement. With the passivant: In HSE06 these atoms have left their sites in the clean stack, by up to 2.6 Å: in charge +3, Al6; in charge 0, Al6 and O206; in charge −1, O206. The energies and levels of such a charge include that rearrangement. With the passivant: In HSE06's charge +3 and 0 the stack has rebonded well beyond the defect, and an atom over 5 Å away has moved by over 1 Å. Its energy and levels include that rearrangement. With the passivant: In HSE06 the far atoms' potential fits the model of charge +3 poorly, so its correction is less sure.", "HSE06": -0.99, "HISS": -1.24, "r²SCAN": -0.64}]}, {"quantity": "the level +1/0 with the passivant, in eV over the valence edge of amorphous Al₂O₃", "methods_and_checks": ["Plane-wave PAW DFT, with waves that fade out about a cutoff of 510 eV and end at 561, the one k-point (¼, ¼, ¼) and 0.01 eV of Gaussian smearing. The meta-GGA r²SCAN and the screened hybrid HSE06 each relaxed all the atoms, at a fixed lattice. The learned potential PET-MAD proposed the forms. Each defect is in its lowest held charge, and a group such as OH is whole unless a note says otherwise. A layer's band edges are calculated apart, in the same functional on a k-mesh, and lined up by the potential at its inner atoms. They are the bulk material's, and lack a thin layer's confinement, though a monolayer's are those of the lone sheet. A crystal's have r²SCAN's shift from spin–orbit coupling, which nothing else has, and a glass's lie in the tails of its bands. Against 10 measured activation energies of H₂'s reaction with dangling bonds and of the H's loss, with zero-point terms, HSE06 was 0.35 eV off on average (16% of their size). That missed our marks, but beat predicting no change between like cases. The others' mean misses were: HISS 0.36 eV (17%), r²SCAN 0.39 eV (18%). At the Si and Ge of a channel, its barriers counted from H₂ in the gas were on average 0.33 eV too low (21%), and its energies to free an H atom 0.48 eV too high (18%). Some of the measured barriers count from H₂ dissolved in the oxide, which could move that first error by 0.1 eV (6%) either way. Those are all in Si, SiGe, SiC or SiO₂, and no other material's, passivant's or step's energy was checked. r²SCAN's anharmonic X–H stretches were on average 2.6% from 12 measured ones, some of them on free surfaces. That failed our check, as it did no better between like cases than predicting no change. Against 10 measured levels of dangling bonds at Si and SiC under SiO₂, HSE06 was 0.58 eV off on average (28% of the gap). That failed our check, as it did no better between like cases than predicting no change. On Si its +1/0 levels were on average 0.31 eV too low (28%), and its 0/−1 levels 0.13 eV too high (12%). On SiC those of a C adatom over a second-layer C, which may not be the measured centre, were 2.01 eV too high (62%). Against 46 measured levels of main-group defects in bulk crystals, placed in the middle of such stacks' channels, HSE06 gave a value for 43, and was 0.13 eV off on average (7% of the gap). That missed our marks, but beat predicting no change between like cases. Against 24 measured levels of transition metals placed likewise, HSE06 was 0.18 eV off on average (13% of the gap). That passed our check. Against 9 measured levels in insulators, which are less surely assigned, HSE06 gave a value for 7, and was 0.54 eV off on average (8% of the insulator's calculated gap), mostly too low. That missed our marks, but beat predicting no change between like cases. Against 36 measured valence offsets at insulators, HSE06 was 0.73 eV off on average (36% of their size), mostly too low. That missed our marks, but beat predicting no change between like cases. HSE06's isotropic hyperfine couplings were a median of 22% from 9 measured ones. That missed our marks, but beat predicting no change between like cases."], "members": [{"member": "2 H", "note": "In HSE06 these two charges are never the lowest together. In HSE06's charge +4 the passivant has left the vacancy's neighbours, and bonds only to O171 and O206. That charge's energies and levels are those of the open vacancy with the passivant beside it. In HSE06's charge +1 the added atoms are a molecule, H₂, with no bond to the stack. So they don't passivate it, and their binding energy is that molecule's own bond, less the cost of its place there. With the passivant: In r²SCAN charge +1 lies 0.52 eV lower, by its relaxation alone, once the defect has moved to a site nearby, which isn't counted here. With the passivant: In HSE06 these atoms have left their sites in the clean stack, by up to 1.7 Å: in charge +4, Al6; in charge +2, O218. The energies and levels of such a charge include that rearrangement. With the passivant: In charge −2 the atoms ended in different forms in HSE06 and r²SCAN, so part of their difference is one of structure. With the passivant: In HSE06's charge +4 and −1 the stack has rebonded well beyond the defect, and an atom over 5 Å away has moved by over 1 Å. Its energy and levels include that rearrangement. With the passivant: In HSE06 the far atoms' potential fits the model of charge +4 poorly, so its correction is less sure.", "HSE06": 0.9, "HISS": 1.48, "TASK": 0.23, "r²SCAN": 0.16}, {"member": "F", "note": "In HSE06 these two charges are never the lowest together. Bare: In HSE06's charge +2 the form given has rebonded, so that the defect left the site at which it was made, or spread into the glass. A level to a charge that stayed includes that rearrangement, which needn't be undone when the carrier returns. Bare: In HSE06 the far atoms' potential fits the model of charge +2 poorly, so its correction is less sure. With the passivant: In HSE06 these atoms have left their sites in the clean stack, by up to 3.2 Å: in charge +1 and 0, O58; in charge −1, F236. The energies and levels of such a charge include that rearrangement. With the passivant: In HSE06's charge 0 the defect's rebonding has left Al33 short of a bond, about 6 Å away and 4.8 Å into the amorphous Al₂O₃ from interface 1, amorphous Al₂O₃ under amorphous SiO₂. In charge 0 an unpaired electron is centred there. A carrier on such an atom counts as staying at the defect, but the place given and the model of the images don't follow it there. With the passivant: In charge −1 the F has bonded to Al50, 3.2 Å from the vacant site, and the vacancy has the bare neutral's Al39–Si149 bond. That charge's energies and levels are those of the neutral vacancy with a fluoride beside it.", "HSE06": 4.29, "HISS": 5.08, "TASK": 3.79, "r²SCAN": 3.38}, {"member": "H", "note": "In HSE06 these two charges are never the lowest together. In HSE06's charge +3 the passivant has left the vacancy's neighbours, and bonds only to O171. That charge's energies and levels are those of the open vacancy with the passivant beside it. In HSE06's charge 0 the passivated vacancy has moved or spread, by the test that the bare one has. Such a charge's energies and levels include that rearrangement. Bare: In HSE06's charge −1 and −2 every held start rebonded, so that the defect left the site at which it was made, or spread into the glass. A level to a charge that stayed includes that rearrangement, which needn't be undone when the carrier returns. Bare: In HSE06 these atoms have left their sites in the clean stack, by up to 1.6 Å: in charge +2, Al6. The energies and levels of such a charge include that rearrangement. Bare: In HSE06's charge +2 the stack has rebonded well beyond the defect, and an atom over 5 Å away has moved by over 1 Å. Its energy and levels include that rearrangement. With the passivant: In HSE06 these atoms have left their sites in the clean stack, by up to 2.6 Å: in charge +3, Al6; in charge 0, Al6 and O206; in charge −1, O206. The energies and levels of such a charge include that rearrangement. With the passivant: In HSE06's charge +3 and 0 the stack has rebonded well beyond the defect, and an atom over 5 Å away has moved by over 1 Å. Its energy and levels include that rearrangement. With the passivant: In HSE06 the far atoms' potential fits the model of charge +3 poorly, so its correction is less sure.", "HSE06": 4.64, "HISS": 5.3, "TASK": 4.3, "r²SCAN": 3.7}], "agreement": {"margin": 0.05, "HISS against HSE06": {"on_each_member's_sign": {"agree": 3, "disagree": 0}, "on_each_pair's_order": {"agree": 3, "disagree": 0}, "mean_difference": 0.677, "mean_absolute_difference_as_percent_of_the_mean_size": 20.7, "mean_absolute_difference_in_changes_between_members_as_percent_of_their_mean_size": 5.6}, "TASK against HSE06": {"on_each_member's_sign": {"agree": 3, "disagree": 0}, "on_each_pair's_order": {"agree": 3, "disagree": 0}, "mean_difference": -0.503, "mean_absolute_difference_as_percent_of_the_mean_size": 15.4, "mean_absolute_difference_in_changes_between_members_as_percent_of_their_mean_size": 8.8}, "r²SCAN against HSE06": {"on_each_member's_sign": {"agree": 3, "disagree": 0}, "on_each_pair's_order": {"agree": 3, "disagree": 0}, "mean_difference": -0.863, "mean_absolute_difference_as_percent_of_the_mean_size": 26.3, "mean_absolute_difference_in_changes_between_members_as_percent_of_their_mean_size": 5.3}}}, {"quantity": "the level 0/−1 with the passivant, in eV over the valence edge of amorphous Al₂O₃", "methods_and_checks": ["Plane-wave PAW DFT, with waves that fade out about a cutoff of 510 eV and end at 561, the one k-point (¼, ¼, ¼) and 0.01 eV of Gaussian smearing. The meta-GGA r²SCAN and the screened hybrid HSE06 each relaxed all the atoms, at a fixed lattice. The learned potential PET-MAD proposed the forms. Each defect is in its lowest held charge, and a group such as OH is whole unless a note says otherwise. A layer's band edges are calculated apart, in the same functional on a k-mesh, and lined up by the potential at its inner atoms. They are the bulk material's, and lack a thin layer's confinement, though a monolayer's are those of the lone sheet. A crystal's have r²SCAN's shift from spin–orbit coupling, which nothing else has, and a glass's lie in the tails of its bands. Against 10 measured activation energies of H₂'s reaction with dangling bonds and of the H's loss, with zero-point terms, HSE06 was 0.35 eV off on average (16% of their size). That missed our marks, but beat predicting no change between like cases. The others' mean misses were: HISS 0.36 eV (17%), r²SCAN 0.39 eV (18%). At the Si and Ge of a channel, its barriers counted from H₂ in the gas were on average 0.33 eV too low (21%), and its energies to free an H atom 0.48 eV too high (18%). Some of the measured barriers count from H₂ dissolved in the oxide, which could move that first error by 0.1 eV (6%) either way. Those are all in Si, SiGe, SiC or SiO₂, and no other material's, passivant's or step's energy was checked. r²SCAN's anharmonic X–H stretches were on average 2.6% from 12 measured ones, some of them on free surfaces. That failed our check, as it did no better between like cases than predicting no change. Against 10 measured levels of dangling bonds at Si and SiC under SiO₂, HSE06 was 0.58 eV off on average (28% of the gap). That failed our check, as it did no better between like cases than predicting no change. On Si its +1/0 levels were on average 0.31 eV too low (28%), and its 0/−1 levels 0.13 eV too high (12%). On SiC those of a C adatom over a second-layer C, which may not be the measured centre, were 2.01 eV too high (62%). Against 46 measured levels of main-group defects in bulk crystals, placed in the middle of such stacks' channels, HSE06 gave a value for 43, and was 0.13 eV off on average (7% of the gap). That missed our marks, but beat predicting no change between like cases. Against 24 measured levels of transition metals placed likewise, HSE06 was 0.18 eV off on average (13% of the gap). That passed our check. Against 9 measured levels in insulators, which are less surely assigned, HSE06 gave a value for 7, and was 0.54 eV off on average (8% of the insulator's calculated gap), mostly too low. That missed our marks, but beat predicting no change between like cases. Against 36 measured valence offsets at insulators, HSE06 was 0.73 eV off on average (36% of their size), mostly too low. That missed our marks, but beat predicting no change between like cases. HSE06's isotropic hyperfine couplings were a median of 22% from 9 measured ones. That missed our marks, but beat predicting no change between like cases."], "members": [{"member": "2 H", "note": "In HSE06 these two charges are never the lowest together. In HSE06's charge +4 the passivant has left the vacancy's neighbours, and bonds only to O171 and O206. That charge's energies and levels are those of the open vacancy with the passivant beside it. In HSE06's charge +1 the added atoms are a molecule, H₂, with no bond to the stack. So they don't passivate it, and their binding energy is that molecule's own bond, less the cost of its place there. With the passivant: In r²SCAN charge +1 lies 0.52 eV lower, by its relaxation alone, once the defect has moved to a site nearby, which isn't counted here. With the passivant: In HSE06 these atoms have left their sites in the clean stack, by up to 1.7 Å: in charge +4, Al6; in charge +2, O218. The energies and levels of such a charge include that rearrangement. With the passivant: In charge −2 the atoms ended in different forms in HSE06 and r²SCAN, so part of their difference is one of structure. With the passivant: In HSE06's charge +4 and −1 the stack has rebonded well beyond the defect, and an atom over 5 Å away has moved by over 1 Å. Its energy and levels include that rearrangement. With the passivant: In HSE06 the far atoms' potential fits the model of charge +4 poorly, so its correction is less sure.", "HSE06": 5.73, "HISS": 6.59, "TASK": 5.36, "r²SCAN": 4.83}, {"member": "F", "note": "In HSE06 these two charges are never the lowest together. Bare: In HSE06's charge +2 the form given has rebonded, so that the defect left the site at which it was made, or spread into the glass. A level to a charge that stayed includes that rearrangement, which needn't be undone when the carrier returns. Bare: In HSE06 the far atoms' potential fits the model of charge +2 poorly, so its correction is less sure. With the passivant: In HSE06 these atoms have left their sites in the clean stack, by up to 3.2 Å: in charge +1 and 0, O58; in charge −1, F236. The energies and levels of such a charge include that rearrangement. With the passivant: In HSE06's charge 0 the defect's rebonding has left Al33 short of a bond, about 6 Å away and 4.8 Å into the amorphous Al₂O₃ from interface 1, amorphous Al₂O₃ under amorphous SiO₂. In charge 0 an unpaired electron is centred there. A carrier on such an atom counts as staying at the defect, but the place given and the model of the images don't follow it there. With the passivant: In charge −1 the F has bonded to Al50, 3.2 Å from the vacant site, and the vacancy has the bare neutral's Al39–Si149 bond. That charge's energies and levels are those of the neutral vacancy with a fluoride beside it."}, {"member": "H", "note": "In HSE06 these two charges are never the lowest together. In HSE06's charge +3 the passivant has left the vacancy's neighbours, and bonds only to O171. That charge's energies and levels are those of the open vacancy with the passivant beside it. In HSE06's charge 0 the passivated vacancy has moved or spread, by the test that the bare one has. Such a charge's energies and levels include that rearrangement. Bare: In HSE06's charge −1 and −2 every held start rebonded, so that the defect left the site at which it was made, or spread into the glass. A level to a charge that stayed includes that rearrangement, which needn't be undone when the carrier returns. Bare: In HSE06 these atoms have left their sites in the clean stack, by up to 1.6 Å: in charge +2, Al6. The energies and levels of such a charge include that rearrangement. Bare: In HSE06's charge +2 the stack has rebonded well beyond the defect, and an atom over 5 Å away has moved by over 1 Å. Its energy and levels include that rearrangement. With the passivant: In HSE06 these atoms have left their sites in the clean stack, by up to 2.6 Å: in charge +3, Al6; in charge 0, Al6 and O206; in charge −1, O206. The energies and levels of such a charge include that rearrangement. With the passivant: In HSE06's charge +3 and 0 the stack has rebonded well beyond the defect, and an atom over 5 Å away has moved by over 1 Å. Its energy and levels include that rearrangement. With the passivant: In HSE06 the far atoms' potential fits the model of charge +3 poorly, so its correction is less sure.", "HSE06": 3.73, "HISS": 4.52, "TASK": 3.28, "r²SCAN": 2.93}]}, {"quantity": "the level +1/−1 with the passivant, in eV over the valence edge of amorphous Al₂O₃", "methods_and_checks": ["Plane-wave PAW DFT, with waves that fade out about a cutoff of 510 eV and end at 561, the one k-point (¼, ¼, ¼) and 0.01 eV of Gaussian smearing. The meta-GGA r²SCAN and the screened hybrid HSE06 each relaxed all the atoms, at a fixed lattice. The learned potential PET-MAD proposed the forms. Each defect is in its lowest held charge, and a group such as OH is whole unless a note says otherwise. A layer's band edges are calculated apart, in the same functional on a k-mesh, and lined up by the potential at its inner atoms. They are the bulk material's, and lack a thin layer's confinement, though a monolayer's are those of the lone sheet. A crystal's have r²SCAN's shift from spin–orbit coupling, which nothing else has, and a glass's lie in the tails of its bands. Against 10 measured activation energies of H₂'s reaction with dangling bonds and of the H's loss, with zero-point terms, HSE06 was 0.35 eV off on average (16% of their size). That missed our marks, but beat predicting no change between like cases. The others' mean misses were: HISS 0.36 eV (17%), r²SCAN 0.39 eV (18%). At the Si and Ge of a channel, its barriers counted from H₂ in the gas were on average 0.33 eV too low (21%), and its energies to free an H atom 0.48 eV too high (18%). Some of the measured barriers count from H₂ dissolved in the oxide, which could move that first error by 0.1 eV (6%) either way. Those are all in Si, SiGe, SiC or SiO₂, and no other material's, passivant's or step's energy was checked. r²SCAN's anharmonic X–H stretches were on average 2.6% from 12 measured ones, some of them on free surfaces. That failed our check, as it did no better between like cases than predicting no change. Against 10 measured levels of dangling bonds at Si and SiC under SiO₂, HSE06 was 0.58 eV off on average (28% of the gap). That failed our check, as it did no better between like cases than predicting no change. On Si its +1/0 levels were on average 0.31 eV too low (28%), and its 0/−1 levels 0.13 eV too high (12%). On SiC those of a C adatom over a second-layer C, which may not be the measured centre, were 2.01 eV too high (62%). Against 46 measured levels of main-group defects in bulk crystals, placed in the middle of such stacks' channels, HSE06 gave a value for 43, and was 0.13 eV off on average (7% of the gap). That missed our marks, but beat predicting no change between like cases. Against 24 measured levels of transition metals placed likewise, HSE06 was 0.18 eV off on average (13% of the gap). That passed our check. Against 9 measured levels in insulators, which are less surely assigned, HSE06 gave a value for 7, and was 0.54 eV off on average (8% of the insulator's calculated gap), mostly too low. That missed our marks, but beat predicting no change between like cases. Against 36 measured valence offsets at insulators, HSE06 was 0.73 eV off on average (36% of their size), mostly too low. That missed our marks, but beat predicting no change between like cases. HSE06's isotropic hyperfine couplings were a median of 22% from 9 measured ones. That missed our marks, but beat predicting no change between like cases."], "members": [{"member": "F", "note": "Bare: In HSE06's charge +2 the form given has rebonded, so that the defect left the site at which it was made, or spread into the glass. A level to a charge that stayed includes that rearrangement, which needn't be undone when the carrier returns. Bare: In HSE06 the far atoms' potential fits the model of charge +2 poorly, so its correction is less sure. With the passivant: In HSE06 these atoms have left their sites in the clean stack, by up to 3.2 Å: in charge +1 and 0, O58; in charge −1, F236. The energies and levels of such a charge include that rearrangement. With the passivant: In HSE06's charge 0 the defect's rebonding has left Al33 short of a bond, about 6 Å away and 4.8 Å into the amorphous Al₂O₃ from interface 1, amorphous Al₂O₃ under amorphous SiO₂. In charge 0 an unpaired electron is centred there. A carrier on such an atom counts as staying at the defect, but the place given and the model of the images don't follow it there. With the passivant: In charge −1 the F has bonded to Al50, 3.2 Å from the vacant site, and the vacancy has the bare neutral's Al39–Si149 bond. That charge's energies and levels are those of the neutral vacancy with a fluoride beside it."}, {"member": "H", "note": "In HSE06's charge +3 the passivant has left the vacancy's neighbours, and bonds only to O171. That charge's energies and levels are those of the open vacancy with the passivant beside it. In HSE06's charge 0 the passivated vacancy has moved or spread, by the test that the bare one has. Such a charge's energies and levels include that rearrangement. Bare: In HSE06's charge −1 and −2 every held start rebonded, so that the defect left the site at which it was made, or spread into the glass. A level to a charge that stayed includes that rearrangement, which needn't be undone when the carrier returns. Bare: In HSE06 these atoms have left their sites in the clean stack, by up to 1.6 Å: in charge +2, Al6. The energies and levels of such a charge include that rearrangement. Bare: In HSE06's charge +2 the stack has rebonded well beyond the defect, and an atom over 5 Å away has moved by over 1 Å. Its energy and levels include that rearrangement. With the passivant: In HSE06 these atoms have left their sites in the clean stack, by up to 2.6 Å: in charge +3, Al6; in charge 0, Al6 and O206; in charge −1, O206. The energies and levels of such a charge include that rearrangement. With the passivant: In HSE06's charge +3 and 0 the stack has rebonded well beyond the defect, and an atom over 5 Å away has moved by over 1 Å. Its energy and levels include that rearrangement. With the passivant: In HSE06 the far atoms' potential fits the model of charge +3 poorly, so its correction is less sure.", "HSE06": 4.18, "HISS": 4.91, "TASK": 3.79, "r²SCAN": 3.32}]}]}